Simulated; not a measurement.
{"formula": "CuIn4SnS8", "space_group": "R3m", "property": "phonon spectrum", "method": {"name": "harmonic phonons by finite displacements in r²SCAN", "program": "The DFT code for the forces and phonopy 4.13 for the interpolation, with our own scripts for the force constants and sums", "known_error": "In our tests on crystals that r²SCAN makes metals without moments, the entropy at 298 K was typically 2% from the measured one and at worst 13% too low (13 crystals), the highest optical frequency at Γ, without any longitudinal shift, typically 4% and at worst 14% (14), and the zone's boundary wasn't tested."}, "notes": ["The force constants are from frozen waves at 4 distinct wavevectors, on a superlattice that is at least 15 Å across.", "The electrons are smeared by 0.15 eV, which weakens any anomaly that comes from the Fermi surface.", "The sums over the modes are given whether or not the crystal survives to each temperature, and leave out anharmonicity, thermal expansion and the electrons' part.", "The k-points can move a metal's low modes far: in our tests a denser mesh raised one by half in one metal, and made a large imaginary one real in another.", "An instability that the Fermi surface causes between the calculated wavevectors could be missed, as could a weak one to a uniform strain.", "The Debye temperature is that of a Debye spectrum with the same mean frequency, and can lie far from the usual one, which rests on the sound waves.", "The dispersion's lines are in the reciprocal axes of the conventional cell, and run from Γ up to the wave that doubles the primitive cell. A point with * is interpolated, which is least sure for the lowest branches, and can make a real mode imaginary.", "Wavevectors q are in the reciprocal axes of the conventional cell.", "The values leave out spin–orbit coupling."], "values": {"has_imaginary_modes": false, "highest_frequency_cm-1": 344, "optical_frequencies_at_gamma_cm-1": [50, 50, 52, 69, 79, 79, 83, 83, 84, 98, 98, 147, 161, 161, 174, 177, 177, 178, 189, 189, 191, 207, 207, 213, 213, 220, 229, 256, 256, 262, 262, 271, 281, 292, 292, 307, 307, 325, 335], "frequencies_at_zone_boundary_cm-1": {"q = (1/2, 0, 1/2)": [39, 43, 48, 51, 55, 72, 75, 76, 83, 85, 95, 108, 118, 120, 129, 138, 146, 147, 170, 183, 184, 188, 198, 199, 210, 211, 218, 227, 232, 240, 251, 254, 259, 259, 270, 277, 292, 299, 305, 310, 327, 339], "q = (0, 0, 3/2)": [45, 45, 51, 53, 53, 61, 75, 75, 84, 84, 87, 100, 113, 122, 122, 127, 144, 144, 164, 182, 182, 191, 191, 197, 209, 209, 219, 228, 228, 248, 256, 256, 262, 262, 287, 287, 287, 300, 307, 307, 318, 344], "q = (0, 1/2, 1)": [46, 50, 55, 61, 65, 73, 78, 79, 83, 87, 92, 102, 109, 113, 115, 131, 136, 148, 153, 179, 182, 188, 206, 210, 216, 219, 224, 227, 237, 243, 253, 253, 259, 261, 275, 285, 291, 303, 305, 309, 316, 338]}, "dispersion_cm-1": {"(ζ, 0, 0)": {"ζ = 0": [0, 0, 0, 50, 50, 52, 69, 79, 79, 83, 83, 84, 98, 98, 147, 161, 161, 174, 177, 177, 178, 189, 189, 191, 207, 207, 213, 213, 220, 229, 256, 256, 262, 262, 271, 281, 292, 292, 307, 307, 325, 335], "ζ = 3/4*": [37, 52, 54, 57, 58, 71, 74, 74, 82, 84, 91, 97, 107, 119, 123, 137, 146, 146, 164, 183, 188, 188, 195, 198, 209, 213, 222, 224, 228, 247, 253, 255, 259, 261, 277, 286, 289, 298, 306, 310, 321, 340], "ζ = 3/2": [46, 50, 55, 61, 65, 73, 78, 79, 83, 87, 92, 102, 109, 113, 115, 131, 136, 148, 153, 179, 182, 188, 206, 210, 216, 219, 224, 227, 237, 243, 253, 253, 259, 261, 275, 285, 291, 303, 305, 309, 316, 338]}, "(ζ, ζ, 0)": {"ζ = 0": [0, 0, 0, 50, 50, 52, 69, 79, 79, 83, 83, 84, 98, 98, 147, 161, 161, 174, 177, 177, 178, 189, 189, 191, 207, 207, 213, 213, 220, 229, 256, 256, 262, 262, 271, 281, 292, 292, 307, 307, 325, 335], "ζ = 1/3*": [43, 53, 58, 61, 66, 71, 73, 76, 80, 84, 104, 105, 111, 118, 125, 127, 133, 148, 160, 176, 191, 197, 202, 203, 206, 213, 221, 233, 240, 243, 245, 256, 258, 262, 273, 277, 293, 301, 304, 310, 322, 338], "ζ = 1/2": [46, 50, 55, 61, 65, 73, 78, 79, 83, 87, 92, 102, 109, 113, 115, 131, 136, 148, 153, 179, 182, 188, 206, 210, 216, 219, 224, 227, 237, 243, 253, 253, 259, 261, 275, 285, 291, 303, 305, 309, 316, 338]}, "(0, 0, ζ)": {"ζ = 0": [0, 0, 0, 50, 50, 52, 69, 79, 79, 83, 83, 84, 98, 98, 147, 161, 161, 174, 177, 177, 178, 189, 189, 191, 207, 207, 213, 213, 220, 229, 256, 256, 262, 262, 271, 281, 292, 292, 307, 307, 325, 335], "ζ = 3/4*": [28, 28, 52, 54, 54, 59, 74, 77, 77, 82, 82, 86, 109, 109, 140, 148, 156, 156, 174, 179, 179, 186, 190, 190, 209, 209, 219, 219, 225, 236, 255, 255, 262, 262, 278, 289, 289, 291, 307, 307, 323, 340], "ζ = 3/2": [45, 45, 51, 53, 53, 61, 75, 75, 84, 84, 87, 100, 113, 122, 122, 127, 144, 144, 164, 182, 182, 191, 191, 197, 209, 209, 219, 228, 228, 248, 256, 256, 262, 262, 287, 287, 287, 300, 307, 307, 318, 344]}}, "density_of_states": {"bin_width_cm-1": 20, "percent_of_modes": [0, 1, 9, 9, 7, 7, 4, 5, 3, 9, 9, 6, 9, 6, 5, 6, 4, 0]}, "mean_frequency_cm-1": 179, "mean_frequency_by_element_cm-1": {"Cu": 94, "In": 114, "Sn": 116, "S": 230}, "debye_temperature_of_the_mean_frequency_K": 344, "widest_gap_cm-1": 8, "branch_groups": [{"branches": 34, "range_cm-1": [0, 263], "kinetic_energy_percent": {"S": 49, "In": 34}}, {"branches": 7, "range_cm-1": [270, 327], "kinetic_energy_percent": {"S": 91}}, {"branches": 1, "range_cm-1": [335, 344], "kinetic_energy_percent": {"S": 94}}], "zero_point_energy_meV_per_atom": 33.3, "vibrational_free_energy_meV_per_atom": {"50 K": 33, "100 K": 28, "200 K": 9, "298 K": -21, "600 K": -154, "1000 K": -391}, "vibrational_entropy_J_per_K_mol_atoms": {"50 K": 4.2, "100 K": 11.8, "200 K": 24.6, "298 K": 33.5, "600 K": 50.2, "1000 K": 62.8}, "isochoric_heat_capacity_J_per_K_mol_atoms": {"50 K": 7.3, "100 K": 14.9, "200 K": 21.3, "298 K": 23.2, "600 K": 24.5, "1000 K": 24.8}, "isochoric_specific_heat_at_298_K_J_per_g_K": 0.361, "mean_on_site_force_constant_N_per_m": {"Cu": 38, "In": 118, "Sn": 124, "S": 109}, "rms_displacement_along_one_axis_at_298_K_Å": {"Cu": 0.137, "In": 0.107, "Sn": 0.107, "S": 0.102}, "rms_displacement_along_one_axis_at_0_K_Å": {"Cu": 0.056, "In": 0.041, "Sn": 0.041, "S": 0.053}, "rms_displacement_by_axis_at_298_K_Å": {"Cu": {"c": 0.151, "perpendicular to c": 0.128}, "In": {"c": 0.114, "perpendicular to c": 0.103}, "Sn": {"c": 0.09, "perpendicular to c": 0.114}, "S": {"c": 0.105, "perpendicular to c": 0.1}}}, "structure": {"cell": {"a": 7.663, "c": 18.483}, "sites": [["Cu", "3a", 0, 0, 0], ["In", "3a", 0, 0, 0.244], ["In", "9b", 0.1741, 0.8259, 0.4536], ["Sn", "3a", 0, 0, 0.6282], ["S", "3a", 0, 0, 0.3802], ["S", "3a", 0, 0, 0.8696], ["S", "9b", 0.1664, 0.8336, 0.7075], ["S", "9b", 0.1773, 0.8227, 0.2016]], "relaxed_in": "r²SCAN", "starting_structure": "a calculated one from the Alexandria database"}, "ground_state": {"method": "r²SCAN", "program": "dft", "energy_above_hull_meV_per_atom": 40, "magnetic_order": "none"}, "notes_on_the_results": {"notes": ["The zone's boundary is listed only where a wave doubles the cell. The softest mode there has 51% of its kinetic energy on In, 22% on Sn and 22% on S, and moves the atoms mostly along c."]}, "run_times": {"this_property": ["r²SCAN single point (14 atoms, 128 k-points): 34 s on 4 vCPUs (Intel Xeon).", "r²SCAN single point, 83 runs: from 10 s (14 atoms, 128 k-points) to 76 s (28 atoms, 64 k-points) on 16 vCPUs, summing to 54 min.", "phonopy, phonon spectrum and thermal properties from given force constants (14 atoms): 2 s on 4 vCPUs (AMD EPYC).", "phonopy, phonon density of states from given force constants (14 atoms): 2 s on 4 vCPUs (AMD EPYC).", "phonopy, phonon dispersion from given force constants (14 atoms): 2 s on 4 vCPUs (AMD EPYC).", "Together these used 14 vCPU-hours."]}}